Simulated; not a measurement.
{"formula": "Ba2GdTaO6", "space_group": "Fm-3m", "property": "effective masses", "method": {"name": "r²SCAN without spin–orbit coupling or phonons, as the bare bands' conductivity masses, averaged over each edge's carriers at 300 K", "program": "The DFT code and BoltzTraP2 26.3.1", "known_error": "We have no test on magnets, whose masses depend strongly on the functional."}, "notes": ["The distance to the next band is the least at one k-point, among the states within 0.1 eV of the edge.", "A density-of-states mass is that of one band with both spins which would hold as many carriers.", "Spin–orbit coupling on its heavy atoms can change the masses markedly.", "The moments are held in their order, which a real crystal may have lost at 300 K. Another order, even of nearly the same energy, can halve or double a heavy mass.", "The remaining notes are on the crystal's structure and ground state.", "In a wide-gap oxide of Ti, V, Nb, Ta, Mo or W, the gap in r²SCAN is typically 0 to 15% below the measured edge of absorption, by our tests.", "With spin–orbit coupling a gap in r²SCAN is usually too narrow, so it needn't be nearer the real one than the gap without.", "r²SCAN can choose the wrong magnetic order, or give one to a crystal that really has none."], "caution": "The crystal's structure or ground state is in some doubt; see the notes after the results.", "values": {"electron_mass_mₑ": 0.62, "electron_density_of_states_mass_mₑ": 1.5, "effective_density_of_conduction_states_at_300_K_per_cm3": 4.5e+19, "conduction_bottom_at": "Γ", "distance_to_the_next_conduction_band_of_its_spin_eV": 0.0, "distance_to_the_conduction_bottom_of_the_other_spin_eV": 0.23, "hole_mass_mₑ": 1.1, "hole_density_of_states_mass_mₑ": 2.9, "effective_density_of_valence_states_at_300_K_per_cm3": 1.2e+20, "valence_top_at": "Γ", "distance_to_the_next_valence_band_of_its_spin_eV": 0.0, "distance_to_the_valence_top_of_the_other_spin_eV": 0.15}, "structure": {"cell": {"a": 8.52}, "sites": [["Ba", "8c", 0.25, 0.25, 0.25], ["Gd", "4a", 0, 0, 0], ["Ta", "4b", 0.5, 0.5, 0.5], ["O", "24e", 0.2661, 0, 0]], "relaxed_in": "r²SCAN", "starting_structure": "a calculated one from the Materials Project"}, "ground_state": {"method": "r²SCAN", "program": "dft", "energy_above_hull_meV_per_atom": 0, "magnetic_order": "ferromagnetic", "kind_of_order_is_decided_in_this_method": false}, "notes_on_the_results": {"notes": ["Three bands of one spin meet at the conduction bottom, to within 5 meV.", "Three bands of one spin meet at the valence top, to within 5 meV.", "The remaining notes are on the crystal's structure and ground state.", "The magnetic order is undecided, since the lowest states are too close to rank with confidence.", "The gap depends on the order: in r²SCAN and on the same k-points, another state, with opposed spins and no net moment, has a gap that is 0.25 eV wider."]}, "run_times": {"this_property": ["r²SCAN single point with band energies, 2 runs (10 atoms, 6×6×6 k-mesh, spin-polarised): 11 s (bands at 2 k-points) and 17 s (bands at 20 k-points) on 4 vCPUs (Intel Xeon).", "r²SCAN single point with band energies, 5 runs (10 atoms, 6×6×6 k-mesh, spin-polarised): from 8 s (bands at 164 k-points) to 17 s (bands at 320 k-points) on 16 vCPUs (AMD EPYC), summing to 62 s.", "BoltzTraP2, band interpolation and Boltzmann transport (10 atoms, 18 bands, 480 irreducible k-points): 19 s on 4 vCPUs (AMD EPYC).", "Together these used 20 vCPU-minutes."]}}